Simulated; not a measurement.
{"formula": "Ru2Zn3Sn2", "space_group": "Pnma", "property": "core-level shift in X-ray photoemission", "of": {"line": "Sn 3d", "reference": "white tin, in space group 141"}, "method": {"name": "r²SCAN without spin–orbit coupling, with a core electron lifted to the Fermi level on one atom in a supercell of 56 atoms, and the valence electrons relaxed (ΔSCF). Our own script subtracts the reference crystal's result", "program": "VASP 6.6.1", "known_error": "In our tests on 43 lines of metals it missed the measured shifts by 0.3 eV on average, and Pd's and Pt's in intermetallics were about 0.6 too high."}, "notes": ["The sites of Sn are numbered as the structure lists them, and a value without a site is the mean over its atoms.", "A positive shift is a higher binding energy than the reference's. The initial-state part is from the level's depth in the ground state, and the screening part is positive where the hole is screened less well than in the reference. Satellites, vibrations and surfaces are left out.", "The level's depth is from the crystal's own cell, and the screening part from two runs of the supercell with the same settings, with the hole and without. There the hole's atom is a species of its own, and the others may have softer PAW files.", "The reference was calculated at its measured structure."], "structure": {"cell": {"a": 8.217, "b": 4.14, "c": 13.746}, "sites": [["Ru", "4c", 0.0416, 0.25, 0.1446], ["Ru", "4c", 0.1497, 0.25, 0.3693], ["Zn", "4c", 0.1576, 0.25, 0.8681], ["Zn", "4c", 0.4118, 0.25, 0.7576], ["Zn", "4c", 0.4634, 0.25, 0.9604], ["Sn", "4c", 0.3451, 0.25, 0.1963], ["Sn", "4c", 0.3539, 0.25, 0.5226]], "relaxed_in": "r²SCAN", "starting_structure": "a measured one from the Crystallography Open Database"}, "values": {"binding_energy_from_the_fermi_level_eV": 484.9, "binding_energy_shift_eV": 0.0, "initial_state_part_eV": -0.24, "screening_part_eV": 0.24, "binding_energy_from_the_fermi_level_by_site_eV": {"Sn1": 484.96, "Sn2": 484.84}, "binding_energy_shift_by_site_eV": {"Sn1": 0.06, "Sn2": -0.06}, "initial_state_part_by_site_eV": {"Sn1": -0.16, "Sn2": -0.32}, "screening_part_by_site_eV": {"Sn1": 0.21, "Sn2": 0.26}, "counted_from": "the Fermi level", "reference_counted_from": "the Fermi level"}, "ground_state": {"method": "r²SCAN", "program": "our DFT code", "energy_above_hull_meV_per_atom": 0, "magnetic_order": "none"}, "run_times": {"this_property": ["VASP, r²SCAN ground state with its core levels, 2 runs: 51 s (2 atoms, 4,320 k-points) and 26 min (28 atoms, 180 k-points) on 16 vCPUs.", "VASP, r²SCAN ΔSCF core-level binding energy from a ground state and a core-hole run, 3 runs: from 2.8 min (32 atoms, 3×3×3 k-mesh) to 21 min (56 atoms, 32 k-points) on 16 vCPUs (AMD EPYC), summing to 42 min.", "Together these used 18 vCPU-hours.", "Its runs, timed or not, include those on its reference."]}}